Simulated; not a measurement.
{"formula": "AgNiTe2", "space_group": "R-3m", "property": "electric field gradients and quadrupole couplings", "method": {"name": "r²SCAN", "program": "our DFT code", "known_error": "In our tests on 74 crystals, none a known magnet or with a U, 83 quadrupole couplings lay typically 10% from the measured ones, but small ones can be far off, and in four salts with nearly degenerate d orbitals Fe's Mössbauer splittings were mostly 1.6 to 3 times too large."}, "notes": ["The gradients are for atoms at rest. Vzz is the tensor's principal value of largest size. A coupling is the size of eQVzz/h, for the isotope's tabulated quadrupole moment Q (Stone, IAEA, INDC(NDS)-0833, 2021).", "Spin–orbit coupling is left out, which can move the gradients at and beside Te. In our tests it moved some heavy elements' by next to nothing, and Bi's in Bi₂Se₃ by over half.", "The gradient at Ni is less sure than the known error says. In our repeats of gradients over 0.3 × 10²¹ V/m² that passed our other checks, our DFT code's and VASP's sizes differed by over a quarter at 17 of 48 sites of Ni and 12 of 44 of Ir, against 4% of all others.", "The gradients are those of the magnetic state, whose order, uneven filling of the orbitals or slight distortion can give a site a gradient or an asymmetry that the structure's symmetry forbids. Where it makes a site's atoms differ, the largest is given. An NQR line leaves out the hyperfine field of that order, which would split it."], "caution": "Some of these results are doubtful; see the notes after them.", "values": {"sites": {"Ag": {"Vzz_1e21_V_per_m2": -1.5, "asymmetry": 0.0}, "Ni": {"Vzz_1e21_V_per_m2": 0.7, "asymmetry": 0.0, "Vzz_axis": "along c", "isotope": "61Ni", "quadrupole_coupling_size_MHz": 2.74, "highest_NQR_line_MHz": 1.37}, "Te": {"Vzz_1e21_V_per_m2": 1.22, "asymmetry": 0.0}}}, "structure": {"cell": {"a": 3.831, "c": 20.59}, "sites": [["Ag", "3a", 0, 0, 0], ["Ni", "3b", 0, 0, 0.5], ["Te", "6c", 0, 0, 0.2359]], "relaxed_in": "r²SCAN", "starting_structure": "a calculated one from the Alexandria database"}, "ground_state": {"method": "r²SCAN", "program": "our DFT code", "energy_above_hull_meV_per_atom": 88, "magnetic_order": "ferromagnetic", "kind_of_order_is_decided_in_this_method": false}, "notes_on_the_results": {"notes": ["At Ni, a coarser mesh of k-points changes the gradient by 5%.", "By Löwdin's projections, Ni's d orbitals hold 8.83 electrons, and dxy + dx²−y² − (dxz + dyz)/2 − dz² is +0.01, with z along the axis of Vzz. These counts move charge from anions to cations, so they compare only between sites with like neighbours, and to about 0.03 electron. A positive imbalance makes Vzz more positive, but uneven p orbitals, which aren't counted, often outweigh it.", "At Ag and Te, a coarser mesh of k-points may change the gradient by up to a quarter, or by 0.04 × 10²¹ V/m² where it is small.", "The remaining notes are on the crystal's structure and ground state.", "The magnetic order is undecided, since the lowest states are too close to rank with confidence. DFT often gives a metal weak moments that the real one lacks, so this one's may not be real."]}, "run_times": {"this_property": ["Our DFT code, r²SCAN single point with electric field gradients, 2 runs (4 atoms, spin-polarised): 46 s (4,624 k-points) and 57 s (13,500 k-points) on 16 vCPUs.", "Our DFT code, r²SCAN single point (4 atoms, 3,136 k-points, spin-polarised): 63 s on 16 vCPUs (Intel Xeon).", "Together these used 44 vCPU-minutes."]}}